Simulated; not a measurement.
{"formula": "SrGeP2", "space_group": "I-42d", "property": "electric field gradients and quadrupole couplings", "method": {"name": "r²SCAN", "program": "dft", "known_error": "In our tests on 74 crystals, 83 quadrupole couplings of various elements lay typically 10% from the measured ones, and within 25% four times in five, though small ones can be far off."}, "notes": ["The gradients are for atoms at rest. Vzz is the tensor's principal value of largest size. A coupling is the size of eQVzz/h, for the isotope's tabulated quadrupole moment Q (Stone, IAEA, INDC(NDS)-0833, 2021)."], "caution": "Some of these results are doubtful; see the notes after them.", "values": {"sites": {"Sr": {"Vzz_1e21_V_per_m2": 5.93, "asymmetry": 0.0, "isotope": "87Sr", "quadrupole_coupling_size_MHz": 43.7, "highest_NQR_line_MHz": 7.29}, "Ge": {"Vzz_1e21_V_per_m2": 6.06, "asymmetry": 0.0, "Vzz_axis": "along c", "isotope": "73Ge", "quadrupole_coupling_size_MHz": 28.7, "highest_NQR_line_MHz": 4.78}, "P": {"Vzz_1e21_V_per_m2": 7.46, "asymmetry": 0.83}}}, "structure": {"cell": {"a": 6.961, "c": 8.03}, "sites": [["Sr", "4a", 0, 0, 0], ["Ge", "4b", 0, 0, 0.5], ["P", "8d", 0.3332, 0.25, 0.125]], "relaxed_in": "r²SCAN", "starting_structure": "a calculated one from the Alexandria database"}, "ground_state": {"method": "r²SCAN", "program": "dft", "energy_above_hull_meV_per_atom": 63, "magnetic_order": "none"}, "notes_on_the_results": {"notes": ["By Löwdin's projections, Ge's p orbital along the axis of Vzz holds 0.80 electrons, and the two across it 0.83 each on average. These counts move charge from anions to cations, so they compare only between sites with like neighbours, and to about 0.03 electron. In our tests an imbalance of under 0.2 electron followed the gradient poorly.", "Where the asymmetry is near 1, Vzz's sign and axis say little.", "The remaining notes are on the crystal's structure and ground state.", "At its size, the gap in r²SCAN is typically 20 to 40% too narrow, by our tests, and can be under half the real one."]}, "run_times": {"this_property": ["r²SCAN single point with electric field gradients (8 atoms, 192 k-points): 9 s on 4 vCPUs (AMD EPYC).", "r²SCAN single point (8 atoms, 192 k-points): 12 s on 4 vCPUs (AMD EPYC).", "Together these used 84 vCPU-seconds."]}}